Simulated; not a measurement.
{"step": "Ir(CH2CHCHCH2)* → Ir* + CH2CHCHCH2*", "face": "Ir(111)", "about": "Part of a network of reactions for the thermal atomic layer deposition of Ir on itself. The slab was cut from the crystal at rev-vdW-DF2's lattice (a = 3.859 Å), and is 11.1 Å thick, with its lowest 67% of atoms held. In rev-vdW-DF2's tests of this slab with Cl, CO and an adatom, a finer k-mesh than the energies' moved an energy of adsorption by up to 0.02 eV (1.0%), a wider cell (where the site was the same) by 0.05 eV (2.3%), and more held layers by 0.06 eV (2.9%), where the percentages are of those energies' mean size.", "method": "Plane-wave PAW DFT in our DFT code. rev-vdW-DF2 made the structures and vibrations, from starts that learned potentials proposed, and r²SCAN+rVV10, optB88-vdW and RPBE are single points on those structures. optB88-vdW is close kin to rev-vdW-DF2, so their agreement shows little, and RPBE has no dispersion, so it binds large fragments too weakly. A star marks what is adsorbed. Each fragment is alone in its cell on a clean face, where a film that grows is crowded and rough. Energies are electronic, with no zero-point energy unless they say so. The slab is Ir96, with its lowest 64 atoms held, in a cell of 1.03 nm² by 30 Å, with a dipole correction. Its k-mesh is 2×2 shifted for structures and 3×3 shifted for energies, which are extrapolated from a Gaussian smearing of 0.2 eV. Each energy had a search for lower electronic states. rev-vdW-DF2's also tested for a magnet, and the other methods have spin only where it found one. Wavenumbers are with the slab held still, so by the reduced mass the stretch of a bond to one of its atoms is too low, by up to about half where that atom is much the lighter. Reactants and products are each at their lowest found, and apart, from runs that aren't among those timed here. Atoms count as bonded within 1.22 times the sum of their covalent radii plus 0.1 Å, and hollows of different stacking aren't told apart.", "search": "The learned potential PET-MAD began 32 scans, and refined the lowest, which it also tried at 24 other places. Another learned potential climbed from 32 copies of the lowest tops. DFT tried 3 of the lowest paths, and a lower one may exist. Moves between sites and conformers are taken to be faster than the step. One calculator jumped between all these structures, which is the likely cause of any warning on its trajectory's energy.", "known_errors": ["Against 15 barriers of small molecules on Ru, Rh, Ir and NiAl, derived from measurements (three are those of functionals that match molecular beams, one of them RPBE), the mean absolute error was 0.41 eV (46% of the mean size) in rev-vdW-DF2, 0.50 (55%) in r²SCAN+rVV10, 0.35 (39%) in optB88-vdW and 0.16 (18%) in RPBE. On average rev-vdW-DF2 put the 7 from the gas 0.56 eV (77%) too low, the 5 splittings on the surface 0.29 eV (31%) too low and the 3 recombinations 0.28 eV (22%) too high. In rev-vdW-DF2, 29 differences between them of over 0.2 eV (0.87 on average) were 58% off, and 86% had the right sign. So rev-vdW-DF2 missed our pass mark (0.2 eV and 25%, with differences under 50% off and 85% right in sign). RPBE met it. Trends between faces are barely tested. No measured case had a halogen, a precursor or a large ligand, or was on Mo or a silicide.", "In all 26 whole reactions that were checked against tabulated enthalpies (of metal halides, carbonyls and RuO₄), all four methods put the way from the gaseous precursor to the film too far uphill, by a mean 1.6 to 1.9 eV a molecule (47% to 57% of the mean size). Their spread doesn't show this error, and how it's shared among the steps is unknown.", "A random 162 steps were searched again on PET-MAD alone, about three times as hard and from another seed. In rev-vdW-DF2 its top was over 0.1 eV lower (about 14% of a typical barrier) in 24, and that much higher in 11. Only 10 of the lower ones were converged saddles that lead to the products, and those were at most 0.5 eV lower.", "As a test of the program alone, VASP made r²SCAN+rVV10 single points on the same structures for 1099 steps of smaller fragments without spin. Its barriers differed from our DFT code's by a mean 0.004 eV (0.6% of their mean size), and by at most 0.03."], "outcome": "The top is a saddle that was converged on DFT's forces, with a negative curvature along its mode. DFT relaxations from its two sides gave the structures before and after it. Those could stop at 0.05 eV/Å, so either may be a shelf and no true minimum.", "top_above_the_reactants_eV": {"rev-vdW-DF2": 1.05, "r²SCAN+rVV10": 1.03, "optB88-vdW": 1.1, "RPBE": 1.67, "range": "0.64 eV, 53% of their mean size (0.07 eV without RPBE)"}, "reaction_energy_eV": {"rev-vdW-DF2": 0.42, "r²SCAN+rVV10": 0.41, "optB88-vdW": 0.46, "RPBE": 1.02, "range": "0.61 eV, 106% of their mean size (0.05 eV without RPBE)", "signs": "agree"}, "rates": {"about": "By transition-state theory, at kT/h over the highest in free energy of the top and the two sides, with no tunnelling, diffusion or count of equivalent paths. Where two fragments meet, a constant is per site, and is to be multiplied by both coverages. The adsorbate's atoms vibrate harmonically on a rigid slab, with imaginary modes and those under 50 cm⁻¹ raised to that, which understates the entropy of what is loosely bound.", "°C": [200, 300, 400], "forward": {"rev-vdW-DF2_zero_point_change_to_the_top_eV": -0.05, "rev-vdW-DF2_prefactor_over_the_top_at_300_°C_per_s": "1.9e+11", "log10_rate_constant_per_s": {"rev-vdW-DF2": [0.6, 2.4, 3.7], "r²SCAN+rVV10": [0.8, 2.6, 3.9], "optB88-vdW": [0.0, 2.0, 3.3], "RPBE": [-6.0, -3.0, -0.9], "range": [6.8, 5.6, 4.8], "range_without_RPBE": [0.8, 0.6, 0.6]}}, "backward": {"rev-vdW-DF2_zero_point_change_to_the_top_eV": -0.04, "rev-vdW-DF2_prefactor_over_the_top_at_300_°C_per_s": "3.4e+12", "log10_rate_constant_per_s": {"rev-vdW-DF2": [6.3, 7.4, 8.2], "r²SCAN+rVV10": [6.4, 7.5, 8.3], "optB88-vdW": [6.1, 7.2, 8.0], "RPBE": [6.1, 7.2, 8.0], "range": [0.3, 0.3, 0.3], "range_without_RPBE": [0.3, 0.3, 0.3]}}}, "in_rev-vdW-DF2": {"apart": {"Ir(CH2CHCHCH2)*": "Ir to 3 Ir", "Ir*": "Ir to 3 Ir", "CH2CHCHCH2*": "C to 1 Ir (×4)"}, "along_the_path": {"before": {"eV_against_the_top_on_the_structures_mesh": -0.53, "parting_Ir1–C9_Å": 2.02, "bonded": "Ir to 3 Ir; C to 1 Ir (×3)"}, "top": {"eV_against_the_top_on_the_structures_mesh": 0.0, "parting_Ir1–C9_Å": 2.45, "bonded": "Ir to 3 Ir; C to 1 Ir (×4)"}, "after": {"eV_against_the_top_on_the_structures_mesh": -0.07, "parting_Ir1–C9_Å": 3.04, "bonded": "Ir to 3 Ir; C to 1 Ir (×4)"}}, "at_the_top": {"bonds_to_the_slab_Å": {"Ir1–Ir(s)": [2.45, 2.47, 2.52], "C2–Ir(s)": [2.17], "C5–Ir(s)": [2.22], "C7–Ir(s)": [2.17], "C9–Ir(s)": [2.21]}, "own_bonds_Å": {"C2–C5": 1.43, "C5–C7": 1.48, "Ir1–C9": 2.45, "C7–C9": 1.44, "Ir1–H11": 1.92, "C9–H11": 1.16}, "bader_charge_e": -0.12, "bader_charges_e": {"Ir1": -0.03, "C2": -0.09, "C5": -0.07, "C7": -0.06, "C9": -0.15}, "work_function_eV": {"clean": 5.75, "with_it": 4.6}, "d_band_centre_of_the_bonded_atoms_when_clean_eV": -2.13, "largest_move_of_a_slab_atom_Å": 0.28, "wavenumbers_cm-1": "72i 92 109 125 160 165 304 335 370 431 522 539 733 780 829 867 906 956 996 1033 1110 1212 1261 1307 1365 1374 1449 2277 3013 3016 3030 3074 3099", "structure_Å": "Ir1 0.00 0.00 1.86; C2 0.72 3.85 2.35; H3 0.38 4.83 2.71; H4 0.03 3.03 2.58; C5 2.12 3.63 2.25; H6 2.78 4.46 2.49; C7 2.80 2.31 2.26; H8 3.85 2.35 2.55; C9 2.16 1.03 2.40; H10 2.77 0.21 2.78; H11 1.14 1.10 2.95; Ir(s) -1.57 -0.91 0.11; Ir(s) 1.33 -0.96 0.01; Ir(s) -0.20 1.58 0.00; Ir(s) 1.22 3.90 0.24; Ir(s) 2.60 1.46 0.28"}}, "run_times": ["a search for a fragment's poses with the learned potential PET-MAD (107 atoms): 844 s on 16 vCPUs (Intel Xeon).", "a search for a step's saddles with the learned potential PET-MAD (107 atoms): 2,363 s on 16 vCPUs (Intel Xeon).", "rev-vdW-DF2 search for a saddle and its ends in our DFT code, with the learned potential PET-MAD choosing the steps, 2 runs (107 atoms): 1,030 to 1,290 s each on 16 vCPUs (AMD EPYC, Intel Xeon).", "rev-vdW-DF2 relaxation of a slab in our DFT code (96 atoms): 58 s on 16 vCPUs (AMD EPYC).", "rev-vdW-DF2 single point on a slab in our DFT code, with a search for lower electronic states, 3 runs (96 to 107 atoms): 37 to 1,890 s each on 16 vCPUs (AMD EPYC, Intel Xeon).", "r²SCAN+rVV10 single point on a slab in our DFT code, with a search for lower electronic states, 2 runs (96 to 107 atoms): 276 to 337 s each on 16 vCPUs (AMD EPYC).", "optB88-vdW single point on a slab in our DFT code, with a search for lower electronic states, 2 runs (96 to 107 atoms): 70 to 376 s each on 16 vCPUs (AMD EPYC, Intel Xeon).", "RPBE single point on a slab in our DFT code, with a search for lower electronic states, 2 runs (96 to 107 atoms): 52 to 205 s each on 16 vCPUs (AMD EPYC, Intel Xeon).", "searches for saddles and their ends with a learned potential, and not DFT (107 atoms): 9 s on one shared H100.", "rev-vdW-DF2 force constants of an adsorbate by finite differences in our DFT code, 2 runs (107 atoms): 1,435 to 3,046 s each on 16 vCPUs (AMD EPYC, Intel Xeon)."]}